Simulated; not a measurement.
{"formula": "Ca6AgIn2", "space_group": "P-3m1", "property": "orbital make-up of the electronic states", "method": {"name": "r²SCAN, with Löwdin's projections of the states", "program": "our DFT code", "known_error": "In our tests on 61 crystals, our DFT code and VASP agreed within 0.05 eV on a centre and 1 point on a share nine times in ten, but another choice of orbitals often changes a share by 10 to 60% of itself, and typically moves a centre by 0.1 eV, or by 0.3 for an early metal's d and 0.7 for a metal's p."}, "notes": ["Our DFT code projects the states on free atoms' orbitals, made orthogonal by Löwdin's method, and our own script averages over energy, so counts and shares are approximate.", "A shell's centre is the mean energy of the middle 80% of its filled states, over all its element's atoms, and its marks are the means around their 10% and 90% points. Its count includes its share of the bonds, so a formally empty shell has one too.", "Energies are from the Fermi level, and states are counted down to −12 eV, or −17 for In 5s and In 5p. A shell may have gaps between its marks, so its centre is a mean and needn't be a level. Weight in a distant band can pull a mark far out, and the centre too.", "Densities of states are of both spins, and are converged to about 5%, except beside narrow peaks and in dips. Those at the Fermi level are averaged over about 0.1 eV, so beside a steep edge they take in its tail.", "The rest of the states lies in shells that aren't named, such as most elements' outer s, or in no orbital, as between the atoms. Most metals' empty p shells aren't projected on, so their neighbours' counts and shares take in part of that weight.", "The empty d shell of Ca is projected on for the shares, and not for the counts.", "The d shell of Ca is wide enough to take in part of the neighbours' states, so its weight at the Fermi level can be too high.", "These states are calculated without spin–orbit coupling, which would split In 5p."], "caution": "The crystal's structure or ground state is in some doubt; see the notes after the results.", "values": {"filled_shells": {"Ag 4d": {"electrons_per_atom": 9.9, "centre_eV": -5.11, "lower_mark_eV": -5.3, "upper_mark_eV": -4.9}, "In 5s": {"electrons_per_atom": 1.6, "centre_eV": -5.3, "lower_mark_eV": -6.0, "upper_mark_eV": -2.8}, "In 5p": {"electrons_per_atom": 3.9, "centre_eV": -1.23, "lower_mark_eV": -2.8, "upper_mark_eV": -0.5}}, "states_at_the_fermi_level_per_eV_per_atom": 0.17, "mean_states_per_eV_per_atom_in_ranges_from_the_fermi_level": {"−1.5 to 0 eV": 0.62, "−0.3 to 0 eV": 0.18, "0 to 0.3 eV": 0.41, "0 to 1.5 eV": 0.83}, "shares_at_the_fermi_level_percent": {"Ca 3d": 57, "In 5p": 11, "In 5s": 1, "the rest": 31}, "states_at_the_fermi_level_per_eV_per_atom_of_its_element": {"Ca 3d": 0.15, "Ag 4d": 0.007, "In 5s": 0.004, "In 5p": 0.085}}, "structure": {"cell": {"a": 5.556, "c": 10.436}, "sites": [["Ca", "2c", 0, 0, 0.2805], ["Ca", "2d", "1/3", "2/3", 0.08], ["Ca", "2d", "1/3", "2/3", 0.4304], ["Ag", "1a", 0, 0, 0], ["In", "2d", "1/3", "2/3", 0.7447]], "relaxed_in": "r²SCAN", "starting_structure": "a calculated one from the Alexandria database"}, "ground_state": {"method": "r²SCAN", "program": "our DFT code", "energy_above_hull_meV_per_atom": 40, "magnetic_order": "ferromagnetic", "kind_of_order_is_decided_in_this_method": false}, "notes_on_the_results": {"notes": ["Within 1.5 eV of the Fermi level the density of states, per eV and atom and averaged over about 0.1 eV, is highest (1.45) at the upper end of that range. Within 1.5 eV of the Fermi level it is lowest (0.13) at −0.10 eV.", "The remaining notes are on the crystal's structure and ground state.", "Another structure of this formula, one from Alexandria in space group P4_2/mnm, lies 24 meV per atom below the crystal.", "The magnetic order is undecided, since a rougher run with opposed spins, which are slight within the atomic spheres, ended near or below parallel spins and wasn't followed up. DFT often gives a metal weak moments that the real one lacks, so this one's may not be real."]}, "run_times": {"this_property": ["Our DFT code, r²SCAN single point with density of states, 2 runs (9 atoms, 256 k-points, 1,372-point k-mesh for the density of states, spin-polarised): 75 to 81 s each on 16 vCPUs (Intel Xeon).", "Of these, the runs added for the analysis of the shells (methods run: r²SCAN) used 20 vCPU-minutes.", "Of these, the runs added for the analysis of the Fermi level (methods run: r²SCAN) used 22 vCPU-minutes.", "A calculation may also rest on runs that weren't added for it."]}}